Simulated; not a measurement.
{"formula": "Ca3Hf2ZrN6", "space_group": "C2/m", "property": "effective masses", "method": {"name": "r²SCAN without spin–orbit coupling or phonons, as the bare bands' conductivity masses, averaged over each edge's carriers at 300 K", "program": "The DFT code and BoltzTraP2 26.3.1", "known_error": "In our tests against HSE06 with spin–orbit coupling, r²SCAN's mean masses were 8% off for the electrons of 12 semiconductors and 13% off for the holes of nine, which were mostly too light."}, "notes": ["A carrier's mass is the harmonic mean over directions.", "The distance to the next band is the least at one k-point, among the states within 0.1 eV of the edge.", "Coordinates of k are in the reciprocal axes of the conventional cell."], "values": {"electron_mass_mₑ": 0.31, "electron_masses_by_direction_mₑ": {"at 4° from the normal to the ab plane": 0.32, "across that direction": 0.31}, "electron_density_of_states_mass_mₑ": 0.84, "effective_density_of_conduction_states_at_300_K_per_cm3": 1.9e+19, "conduction_bottom_at": "zone-boundary point k = (0.5, 0.5, −0.5)", "distance_to_the_next_conduction_band_eV": 1.26, "hole_mass_mₑ": 0.51, "hole_masses_by_direction_mₑ": {"along b": 0.41, "along a": 0.42, "normal to the ab plane": 0.96}, "hole_density_of_states_mass_mₑ": 0.87, "effective_density_of_valence_states_at_300_K_per_cm3": 2e+19, "valence_top_at": "Γ", "distance_to_the_next_valence_band_eV": 0.0}, "structure": {"cell": {"a": 5.697, "b": 9.867, "c": 5.901, "beta": 108.77}, "sites": [["Ca", "2a", 0, 0, 0], ["Ca", "4g", 0, 0.3333, 0], ["Hf", "4h", 0, 0.1667, 0.5], ["Zr", "2d", 0, 0.5, 0.5], ["N", "4i", 0.2357, 0, 0.7136], ["N", "8j", 0.2389, 0.3322, 0.7136]], "relaxed_in": "r²SCAN", "starting_structure": "a calculated one from the Alexandria database"}, "ground_state": {"method": "r²SCAN", "program": "dft", "energy_above_hull_meV_per_atom": 1, "magnetic_order": "none"}, "notes_on_the_results": {"notes": ["Two bands meet at the valence top.", "The remaining notes are on the crystal's structure and ground state.", "At its size, the gap in r²SCAN is typically 20 to 40% too narrow, by our tests, and can be under half the real one."]}, "run_times": {"this_property": ["r²SCAN single point with band energies, 5 runs (12 atoms, 160 k-points): from 12 s (bands at 320 k-points) to 18 s (bands at 288 k-points) on 16 vCPUs (AMD EPYC), summing to 74 s.", "BoltzTraP2, band interpolation and Boltzmann transport (12 atoms, 5 bands, 616 irreducible k-points): 8 s on 4 vCPUs (AMD EPYC).", "Together these used 20 vCPU-minutes."]}}